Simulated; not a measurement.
{"formula": "Sr2InTaO6", "space_group": "I4/m", "property": "point defect", "of": {"defect": "Li on Sr's site"}, "method": {"name": "DD-RSH-CAM supercell at one k-point, with the atoms held where r²SCAN left them after a search in PBEsol, and corrected for its size", "program": "VASP 6.6.1, with our DFT code for the band gap and the permittivities, and pydefect 0.10.1 for the correction", "known_error": "Four deep acceptors' levels were 0.4 to 1.2 eV deeper than measured."}, "notes": ["Charges from +3 to −1 were calculated, in a supercell of 60 atoms whose images lie 9.9 Å apart. There, at one mean-value k-point, away from Γ, VASP relaxed 15 defect structures with PBEsol, and then, with r²SCAN, the best at each charge that the defect held. A relaxation stops, often at its first step in the second functional, once it is predicted to gain under 4 meV more in the first or 8 meV in the second, and that gain is counted. One that runs out of steps may have up to 50 meV left. The size correction (after Kumagai and Oba) uses a static permittivity of 20 to 28 by axis.", "Only the nearest neighbours are listed, so longer bonds may be left out.", "The remaining notes are on the crystal's structure and ground state.", "A real form can lie above another if it is made at high pressure or temperature. DFT can also misrank two forms, as r²SCAN puts rutile above anatase, and hcp Co above bcc.", "In a wide-gap oxide of Ti, V, Nb, Ta, Mo or W, the gap in r²SCAN is typically 0 to 15% below the measured edge of absorption, by our tests."], "caution": "Some of these results are doubtful; see the notes after them.", "values": {"host_band_gap_eV": 7.28, "stable_charges": null, "transition_levels": [{"charges": "+2/0", "above_valence_band_eV": null, "below_conduction_band_eV": null}, {"charges": "0/-1", "above_valence_band_eV": 1.97, "below_conduction_band_eV": 5.31}]}, "structure": {"cell": {"a": 5.707, "c": 8.248}, "sites": [["Sr", "4d", 0, 0.5, 0.25], ["In", "2a", 0, 0, 0], ["Ta", "2b", 0, 0, 0.5], ["O", "4e", 0, 0, 0.2596], ["O", "8h", 0.2063, 0.3144, 0]], "relaxed_in": "r²SCAN", "starting_structure": "a calculated one from the Materials Project"}, "ground_state": {"method": "r²SCAN", "program": "our DFT code", "energy_above_hull_meV_per_atom": 7, "magnetic_order": "none"}, "notes_on_the_results": {"notes": ["The perfect crystal gains by a distortion that a defect or a carrier set off in another calculation, so it is probably unstable at 0 K, and these numbers are for the undistorted form.", "VASP then ran DD-RSH-CAM on four of the defect's structures and on the perfect cell, with the atoms held. Those are the states that were stable in r²SCAN or might become so, and the hybrid hasn't tested any other charge. The valence-band top is the perfect cell's highest level, moved by r²SCAN's step from its k-point to the true top, and the gap of 7.3 eV is DD-RSH-CAM's by our DFT code. These values leave out spin–orbit coupling, which narrows the ground state's gap by 0.04 eV. DD-RSH-CAM's share of exact exchange falls from 100% at short range to 24% at long range, which is the inverse of the crystal's electronic permittivity, and is half way between at 0.3 Å. Where a band edge is made of d levels whose shell isn't full, DD-RSH-CAM's gap can be far too wide: by 1 to 3 eV in the monoxides from MnO to NiO (Liu et al., 2020, J. Phys.: Condens. Matter 32, 015502). In our tests it is 0.7 eV too wide in TiO₂, whose shell is empty, and in LiCoO₂, whose cobalt has no moment, it is 6.5 eV where HSE06 gives 4.2.", "The study in r²SCAN has these doubts. The closed shell at a charge of +1 came out unstable beside a stable open one, from whose structure it wasn't started. So a lower form or spin of it may have been missed, and its energy and levels aren't settled. By this method a hole also traps itself in the perfect crystal, by 0.67 eV, so no more than the rest of its depth binds it to the defect. The hybrid ran only on its structures, so a level beside a charge of +1 isn't settled here either.", "As the Fermi level rises through the gap, the defect's charge seems to go from +2 to 0, then −1. (+2/0) isn't settled, and came out 1.68 eV above the valence-band top and 5.60 eV below the conduction-band bottom. It takes more than one electron at once, but there the charge +1 lies 0.10 eV higher, so near that a negative U isn't shown. (0/−1) lies 1.97 eV above the valence-band top and 5.31 eV below the conduction-band bottom.", "Counting from the valence-band top, the study from r²SCAN's energies, in HSE06's gap of 5.9 eV, has (+2/0) unsettled at 0.69 eV; (0/−1) at 1.03 eV. That puts (0/−1) 4.86 eV below HSE06's conduction-band bottom. That study's energy at a charge of 0 isn't plain r²SCAN's, whose self-interaction tends to spread a carrier. The trapped hole's energy is taken from its orbital, as calculated in the same structure without that carrier. Not all of that study's levels are settled.", "At a charge of −1, it has 4 O at 1.96 to 2.85 Å, where Sr had 8 O at 2.60 to 2.85 Å (of which 4 O are now 3.04 to 3.75 Å away), and lies 0.7 Å off the site. At a charge of 0, with one unpaired electron and 79% of the atoms' spin on one O, it has 5 O at 2.02 to 2.51 Å, where Sr had 8 O at 2.60 to 2.85 Å (of which 4 O are now 3.46 to 3.68 Å away), and lies 1.0 Å off the site. At a charge of +2, with one unpaired electron and 93% of the atoms' spin on two O, it has 5 O at 1.91 to 2.79 Å, where Sr had 8 O at 2.60 to 2.85 Å (of which 3 O are now 3.13 to 3.54 Å away), and lies 0.9 Å off the site, and one O atom has moved 1.7 Å towards the defect's site, and two O have formed a bond of 1.38 Å.", "At a charge of +2, DD-RSH-CAM leaves a force of 2.7 eV/Å, net of any in the perfect cell, on an atom, so that state might gain up to some tenths of an eV by relaxing. With self-interaction taken out, the study in r²SCAN traps a hole 1.03 eV from the valence-band top, at a charge of 0. Methods can differ by half an eV or more on such a carrier, even on one structure.", "The remaining notes are on the crystal's structure and ground state.", "The crystal lies 7 meV per atom above another structure of this formula, a measured one (COD 1544359) in space group P2_1/c."]}, "run_times": {"this_property": ["Our DFT code, r²SCAN DFPT permittivity and Born charges with their ground state (10 atoms, 4×4×4 k-mesh, further k-points of its own for the field's response): 15 s on 4 vCPUs (AMD EPYC).", "Our DFT code, RPA@r²SCAN dielectric matrix at one q-point with its ground state (10 atoms, 4 k-points, 1,206 empty bands, 150 eV screening cutoff): 19 s on 16 vCPUs (AMD EPYC).", "Our DFT code, DD-RSH-CAM single point (10 atoms, 4×4×4 k-mesh): 20 s on 16 vCPUs (Intel Xeon).", "Our DFT code, DD-RSH-CAM's screened stand-in single point with band energies (10 atoms, 4×4×4 k-mesh, bands at 3 k-points): 34 s on 16 vCPUs (Intel Xeon).", "Our DFT code, HSE06 single point with band energies (10 atoms, 4×4×4 k-mesh, bands at 3 k-points): 43 s on 16 vCPUs (AMD EPYC).", "Our DFT code, r²SCAN single point with band energies (10 atoms, 5×5×5 k-mesh, bands at 4 k-points): 7 s on 4 vCPUs (AMD EPYC).", "Our DFT code, r²SCAN DFPT Γ-point phonons, permittivity and Born charges with their ground state (10 atoms, 4×4×4 k-mesh, further k-points of its own for the field's response): 16 s on 16 vCPUs (AMD EPYC).", "pydefect, finite-size charge corrections, 29 runs: 2 to 5 s each on 4 vCPUs, summing to 95 s.", "Its runs, timed or not, include those on the perfect crystal, and the semilocal search for the defect's structures."]}}